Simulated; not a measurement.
{"material": "amorphous SiO₂/largely crystalline HfO₂ with an oxide layer of 50% Hg and 50% Zr", "family": "dipole layers between amorphous silica and largely crystalline hafnia", "design": {"dopant": "Zr", "codopant": "Hg", "share": 50}, "added_cations_1e14_per_cm2": {"Hg": 3.63, "Zr": 3.63}, "method": "Learned potentials made this structure. NEP89 quenched the two films, and PET-MAD relaxed them, and then, with every mass set to 25 u, melted the middle of the stack at 5000 K, held it at 3200 K for 4.5 ps, cooled it to 1400 K in 9 ps and then to 100 K, and relaxed it. r²SCAN at 500 eV (PAW, Γ point, dipole correction) then relaxed it for up to 12 steps, towards 0.12 eV/Å. Atoms tagged 0 stayed where the potentials put them, and those tagged 2 moved as one body. The undoped stacks' and crystalline oxides' values were calculated beforehand in the DFT code, with the same PAW files. A threshold shift is the vacuum step of a blank, which is the same stack with a layer of HfO₂, less this stack's.", "check_against_measurements": "This method missed its check: for six elements, differences between mean shifts were 0.32 V off, where 0.25 was allowed and predicting no change gives 0.44. That supports a large change's direction, and not its size. The other quantities are unchecked. No measured shift was compared for Hg. No measured shift was compared for Zr.", "limits": "There is no silicon channel, gate metal or fixed charge, and the layer was put at the interface by hand. The potentials have no explicit long-range electrostatics. PET-MAD's energies favour large dipoles more than r²SCAN's do, so it probably exaggerates differences between layers. The slab's free faces can set its gap. The melt's height is fixed by an assumed volume for each oxide, which the added thickness mostly repeats.", "note": "This is one small glass. Its step scatters from glass to glass by 0.6 to 1.2 V, depending on the layer, so only the mean of many is a prediction. A state's shares are as the DFT code divides it among the atoms, and another division would give other shares.", "zero_of_the_shifts": "The blank only adds HfO₂ to HfO₂, which should shift nothing, yet its vacuum step lies 0.26 ± 0.05 V from that of the stack with no layer, for an unknown cause. So the zero of these shifts is unsure by about that much, and those from the blank were mostly more negative than the measured ones.", "r2SCAN": {"vacuum_step_hafnia_less_silica_eV": -1.243, "slab_gap_eV": 2.557, "highest_filled_state_shares": {"O": 0.94, "Si": 0.01, "Hf": 0.04, "Hg": 0.01, "Zr": 0.0}, "lowest_empty_state_shares": {"O": 0.48, "Si": 0.01, "Hf": 0.05, "Hg": 0.45, "Zr": 0.01}, "threshold_shift_V": -0.452, "largest_force_left_eV_per_angstrom": 0.063, "dopants": {"Hg": {"effective_coordination_number": 2.64, "oxygen_bond_angstrom": 2.117, "share_of_its_oxygens_on_Si": 0.12, "share_of_its_oxygens_on_Hf": 0.75}, "Zr": {"effective_coordination_number": 4.93, "oxygen_bond_angstrom": 2.053, "share_of_its_oxygens_on_Si": 0.33, "share_of_its_oxygens_on_Hf": 0.56}}, "Si_O_Si_bridges": 43, "oxygens_on_one_Si": 10, "O_O_bonds": 0}, "structure_from_the_learned_potentials": {"cell_angstrom": [10.5, 10.5, 29.0], "elements": "O O O O O Si Si O O O O O O O Si O O Si O O O Si Si Si Si O O Si O O O Si O Si O O O O O O O Si O O O Si O Si O O Si Si O O Si O Si O O Si Si O O O Si O Si O O Si O Si O O O O Hf Hf O Hf Hf O O O O O O O O Hf O O Hf Hf O Hf O Hf Hf O O O Hf O Hf Hf O Hf O Hf O O O O Hf O Hf Hf O Hf O Hf O Hf O O O O O O O O O O O O O O O Hf Hf Hf O O O Hg O O O Hg Hg Zr Zr O O O O O Zr O O Hg O Zr", "tags": "00010000110000011110000101110100111110010010011010111110110100111001111021121221221111122221212221111121122211212212122211121112221211222121211211111111111111111111", "positions_angstrom": [[8.595, 2.858, 5.13], [7.49, 2.323, 7.441], [4.572, 2.184, 7.725], [4.61, 6.328, 11.82], [8.938, 7.068, 8.382], [7.246, 3.088, 6.032], [4.482, 1.883, 6.136], [7.182, 4.684, 6.314], [5.23, 1.024, 15.012], [4.74, 0.121, 9.364], [0.291, 10.341, 7.795], [3.583, 8.041, 5.678], [9.866, 8.601, 6.089], [5.073, 6.066, 6.243], [10.054, 2.414, 5.733], [10.224, 4.524, 11.702], [2.228, 5.801, 12.6], [4.888, 1.72, 9.208], [3.777, 2.364, 10.197], [5.875, 2.416, 5.452], [7.478, 7.368, 6.28], [3.532, 6.531, 6.282], [8.811, 2.454, 8.363], [4.427, 7.932, 11.895], [6.568, 6.095, 6.817], [9.103, 3.693, 9.348], [2.168, 10.485, 10.141], [3.957, 2.284, 11.803], [2.935, 6.519, 7.803], [3.195, 5.088, 10.06], [10.207, 0.818, 5.395], [3.209, 9.513, 6.266], [3.795, 3.792, 12.332], [10.124, 8.854, 11.647], [3.479, 8.405, 13.155], [5.466, 1.764, 12.175], [8.97, 1.13, 9.266], [2.65, 5.409, 5.469], [6.499, 6.269, 8.438], [6.336, 2.184, 9.786], [4.184, 0.282, 5.891], [2.167, 3.931, 6.01], [0.741, 5.428, 9.364], [8.343, 9.506, 7.907], [10.048, 2.59, 7.343], [7.732, 6.759, 9.41], [8.069, 2.328, 11.876], [9.527, 10.202, 8.805], [8.535, 5.824, 10.428], [0.786, 3.398, 5.306], [3.41, 5.235, 11.679], [1.567, 0.571, 11.568], [9.925, 9.334, 10.096], [3.836, 8.462, 10.455], [9.873, 4.897, 10.128], [2.064, 4.099, 7.644], [3.417, 9.684, 9.445], [5.892, 8.564, 12.311], [1.741, 9.798, 5.671], [6.833, 1.597, 11.224], [8.673, 8.107, 7.113], [3.147, 9.31, 7.868], [0.779, 9.828, 12.283], [8.254, 2.286, 16.653], [7.227, 9.004, 11.484], [3.262, 2.797, 5.605], [2.335, 5.307, 8.715], [7.179, 8.041, 10.196], [7.041, 0.022, 11.045], [7.149, 2.598, 17.796], [8.615, 8.939, 12.32], [0.245, 10.005, 6.205], [3.978, 2.711, 23.803], [9.948, 2.695, 20.098], [1.646, 6.131, 16.197], [1.536, 2.71, 23.863], [1.692, 10.125, 17.84], [2.686, 4.459, 23.438], [9.186, 7.959, 21.849], [9.305, 7.922, 19.803], [0.097, 6.209, 22.339], [9.226, 9.714, 23.799], [2.717, 1.409, 18.24], [10.311, 4.809, 17.816], [10.328, 0.504, 18.148], [10.398, 9.641, 20.29], [5.705, 2.657, 17.105], [9.226, 2.714, 23.802], [6.784, 2.711, 23.856], [2.685, 0.959, 23.437], [6.466, 0.962, 22.038], [8.053, 3.826, 14.001], [7.932, 4.461, 23.43], [9.223, 0.786, 19.736], [1.536, 9.708, 23.862], [0.099, 2.711, 22.333], [9.188, 0.968, 21.845], [4.045, 0.86, 19.721], [1.34, 3.946, 16.222], [7.518, 4.028, 18.554], [7.99, 9.66, 16.579], [7.401, 1.335, 18.855], [2.685, 7.958, 23.439], [2.686, 9.818, 19.705], [1.349, 6.27, 18.311], [5.347, 6.212, 22.329], [6.461, 4.462, 22.039], [7.932, 7.96, 23.431], [5.228, 6.242, 20.192], [3.998, 1.652, 16.559], [3.938, 0.962, 21.851], [5.226, 9.703, 20.217], [6.785, 6.212, 23.855], [3.978, 9.714, 23.809], [6.428, 6.122, 18.435], [3.937, 7.965, 21.852], [3.859, 8.074, 19.632], [7.935, 0.962, 23.429], [1.214, 0.96, 22.047], [0.101, 9.709, 22.332], [10.192, 7.675, 17.991], [9.31, 4.553, 19.514], [2.729, 6.383, 19.842], [5.348, 2.711, 22.33], [2.276, 4.412, 18.282], [9.84, 7.009, 14.609], [4.691, 2.768, 20.117], [1.212, 4.462, 22.052], [1.538, 6.209, 23.87], [3.981, 6.212, 23.806], [8.045, 6.305, 19.67], [6.786, 9.712, 23.857], [5.516, 7.979, 18.213], [7.987, 9.419, 19.52], [9.183, 4.467, 21.846], [3.934, 4.465, 21.849], [9.226, 6.21, 23.81], [2.42, 8.107, 17.999], [1.214, 7.956, 22.05], [9.649, 0.91, 16.107], [5.347, 9.712, 22.333], [3.847, 4.617, 19.56], [0.353, 4.108, 14.313], [6.463, 7.962, 22.04], [5.009, 0.36, 17.966], [6.648, 2.408, 14.446], [0.239, 9.542, 16.109], [0.564, 1.821, 11.615], [3.08, 3.192, 15.783], [2.387, 8.051, 15.507], [7.988, 5.164, 15.481], [0.36, 5.892, 13.17], [6.598, 9.733, 18.125], [0.612, 2.146, 16.316], [4.927, 5.01, 17.978], [7.688, 6.681, 16.809], [0.055, 6.176, 20.145], [9.476, 1.215, 14.172], [9.333, 8.084, 16.196], [2.928, 1.139, 12.376], [0.087, 7.347, 11.812], [4.38, 10.042, 13.965], [2.888, 10.282, 16.19], [9.765, 2.706, 12.927]]}, "structure_after_r2SCAN": {"cell_angstrom": [10.5, 10.5, 29.0], "elements": "O O O O O Si Si O O O O O O O Si O O Si O O O Si Si Si Si O O Si O O O Si O Si O O O O O O O Si O O O Si O Si O O Si Si O O Si O Si O O Si Si O O O Si O Si O O Si O Si O O O O Hf Hf O Hf Hf O O O O O O O O Hf O O Hf Hf O Hf O Hf Hf O O O Hf O Hf Hf O Hf O Hf O O O O Hf O Hf Hf O Hf O Hf O Hf O O O O O O O O O O O O O O O Hf Hf Hf O O O Hg O O O Hg Hg Zr Zr O O O O O Zr O O Hg O Zr", "tags": "00010000110000011110000101110100111110010010011010111110110100111001111021121221221111122221212221111121122211212212122211121112221211222121211211111111111111111111", "positions_angstrom": [[8.595, 2.858, 5.13], [7.49, 2.323, 7.441], [4.572, 2.184, 7.725], [4.726, 6.287, 11.759], [8.938, 7.068, 8.382], [7.246, 3.088, 6.032], [4.482, 1.883, 6.136], [7.182, 4.684, 6.314], [5.448, 0.946, 14.91], [4.793, 0.096, 9.339], [0.291, 10.341, 7.795], [3.583, 8.041, 5.678], [9.866, 8.601, 6.089], [5.073, 6.066, 6.243], [10.054, 2.414, 5.733], [10.282, 4.508, 11.624], [2.357, 5.822, 12.578], [4.911, 1.697, 9.193], [3.798, 2.331, 10.182], [5.875, 2.416, 5.452], [7.478, 7.368, 6.28], [3.532, 6.531, 6.282], [8.811, 2.454, 8.363], [4.515, 7.889, 11.844], [6.568, 6.095, 6.817], [9.083, 3.723, 9.313], [2.236, 10.426, 10.144], [3.995, 2.258, 11.782], [2.935, 6.519, 7.803], [3.21, 5.066, 10.043], [10.207, 0.818, 5.395], [3.209, 9.513, 6.266], [3.872, 3.773, 12.298], [10.19, 8.824, 11.615], [3.554, 8.4, 13.075], [5.502, 1.724, 12.135], [8.976, 1.134, 9.266], [2.65, 5.409, 5.469], [6.499, 6.269, 8.438], [6.362, 2.159, 9.76], [4.184, 0.282, 5.891], [2.167, 3.931, 6.01], [0.744, 5.455, 9.324], [8.343, 9.506, 7.907], [10.048, 2.59, 7.343], [7.734, 6.752, 9.405], [8.112, 2.325, 11.81], [9.527, 10.202, 8.805], [8.544, 5.829, 10.43], [0.786, 3.398, 5.306], [3.503, 5.216, 11.644], [1.622, 0.544, 11.538], [9.942, 9.336, 10.085], [3.936, 8.417, 10.406], [9.881, 4.913, 10.082], [2.064, 4.099, 7.644], [3.478, 9.651, 9.429], [5.976, 8.504, 12.305], [1.741, 9.798, 5.671], [6.872, 1.576, 11.192], [8.673, 8.107, 7.113], [3.147, 9.31, 7.868], [0.824, 9.815, 12.263], [8.45, 2.156, 16.48], [7.295, 8.977, 11.476], [3.262, 2.797, 5.605], [2.335, 5.307, 8.715], [7.204, 8.051, 10.167], [7.104, -0.001, 11.061], [7.377, 2.479, 17.649], [8.684, 8.871, 12.303], [0.245, 10.005, 6.205], [4.284, 2.586, 23.612], [10.219, 2.57, 19.906], [1.829, 6.049, 16.0], [1.842, 2.585, 23.673], [1.941, 10.017, 17.716], [2.992, 4.334, 23.247], [9.492, 7.834, 21.659], [9.582, 7.809, 19.624], [0.403, 6.084, 22.149], [9.533, 9.589, 23.609], [2.948, 1.31, 18.113], [10.584, 4.689, 17.647], [10.58, 0.408, 17.962], [10.695, 9.526, 20.085], [5.912, 2.55, 17.003], [9.532, 2.589, 23.611], [7.091, 2.586, 23.666], [2.991, 0.834, 23.246], [6.772, 0.837, 21.848], [8.178, 3.799, 13.906], [8.238, 4.336, 23.24], [9.484, 0.664, 19.555], [1.842, 9.583, 23.672], [0.405, 2.586, 22.143], [9.494, 0.842, 21.655], [4.323, 0.746, 19.544], [1.558, 3.866, 16.031], [7.788, 3.902, 18.393], [8.223, 9.58, 16.434], [7.642, 1.214, 18.703], [2.991, 7.833, 23.249], [2.978, 9.694, 19.543], [1.626, 6.157, 18.145], [5.653, 6.087, 22.139], [6.767, 4.337, 21.849], [8.238, 7.835, 23.241], [5.52, 6.111, 20.013], [4.193, 1.584, 16.426], [4.244, 0.837, 21.661], [5.528, 9.595, 20.024], [7.091, 6.087, 23.664], [4.284, 9.589, 23.618], [6.702, 6.023, 18.277], [4.243, 7.84, 21.662], [4.134, 7.957, 19.446], [8.241, 0.837, 23.238], [1.52, 0.835, 21.857], [0.407, 9.584, 22.142], [10.468, 7.585, 17.815], [9.584, 4.43, 19.335], [3.024, 6.262, 19.654], [5.654, 2.586, 22.14], [2.561, 4.316, 18.076], [9.933, 6.933, 14.459], [4.983, 2.65, 19.921], [1.518, 4.337, 21.861], [1.844, 6.084, 23.679], [4.287, 6.087, 23.615], [8.333, 6.188, 19.495], [7.092, 9.587, 23.667], [5.773, 7.869, 18.046], [8.27, 9.294, 19.336], [9.489, 4.342, 21.656], [4.24, 4.34, 21.659], [9.533, 6.086, 23.62], [2.697, 7.987, 17.825], [1.52, 7.83, 21.86], [9.882, 0.824, 15.927], [5.653, 9.587, 22.143], [4.138, 4.499, 19.357], [0.488, 4.044, 14.161], [6.769, 7.837, 21.85], [5.235, 0.234, 17.773], [6.802, 2.378, 14.372], [0.463, 9.464, 15.894], [0.633, 1.801, 11.489], [3.299, 3.107, 15.58], [2.566, 7.967, 15.325], [8.146, 5.155, 15.344], [0.463, 5.853, 13.073], [6.835, 9.633, 17.978], [0.834, 2.065, 16.121], [5.209, 4.916, 17.783], [7.923, 6.656, 16.678], [0.348, 6.059, 19.954], [9.621, 1.151, 14.009], [9.556, 8.029, 16.06], [2.959, 1.13, 12.371], [0.194, 7.323, 11.71], [4.521, 10.032, 13.846], [3.096, 10.206, 16.054], [9.852, 2.679, 12.822]]}, "run_times": ["melt and quench of 2 cells with the learned potential PET-MAD, 64 runs (164 atoms): 2,432 to 6,068 s each on 4 vCPUs (AMD EPYC, Intel Xeon).", "r²SCAN relaxation, 117 runs (164 atoms): 139 to 2,108 s each on 16 vCPUs (AMD EPYC, Intel Xeon).", "HSE06 single point, 2 runs (164 atoms): 415 to 482 s each on 16 vCPUs (AMD EPYC)."]}